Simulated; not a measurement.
{"formula": "Ag2PdPt3S8", "space_group": "P2/m", "property": "phonon spectrum", "method": {"name": "harmonic phonons by finite displacements in r²SCAN", "program": "The DFT code for the forces and phonopy 4.13 for the interpolation, with our own scripts for the force constants and sums", "known_error": "In our tests of r²SCAN on insulators without moments, the highest optical frequency at Γ, without any longitudinal shift, was typically 1.3% from the measured one (91 crystals) and the entropy at 298 K 1.2% (62), with nine in ten within about 6 and 4%, but one soft polar mode was 30% too low."}, "notes": ["The force constants are from frozen waves at 8 distinct wavevectors, on a superlattice that is at least 12 Å across.", "The sums over the modes are given whether or not the crystal survives to each temperature, and leave out anharmonicity and thermal expansion.", "An instability between the calculated wavevectors could be missed, as could a weak one to a uniform strain.", "The Debye temperature is that of a Debye spectrum with the same mean frequency, and can lie far from the usual one, which rests on the sound waves.", "The dispersion's lines are in the reciprocal axes of the conventional cell, and run from Γ up to the wave that doubles the primitive cell. A point with * is interpolated, which is least sure for the lowest branches, and can make a real mode imaginary. Without the LO–TO splitting, its longitudinal modes may be too low at ζ = 0, and any interpolated point is less sure.", "Wavevectors q are in the reciprocal axes of the conventional cell.", "The values leave out spin–orbit coupling.", "The remaining notes are on the crystal's structure and ground state.", "r²SCAN puts Cu's and Ag's filled d levels too high, so such a compound's gap is typically 0.6 to 1.1 eV too narrow, and can close."], "caution": "Some of these results are doubtful; see the notes after them.", "values": {"has_imaginary_modes": false, "highest_frequency_cm-1": 381, "optical_frequencies_at_gamma_cm-1": [60, 61, 78, 83, 86, 95, 97, 115, 121, 125, 138, 155, 157, 178, 204, 216, 242, 260, 274, 277, 285, 292, 294, 301, 306, 307, 311, 318, 318, 319, 324, 331, 337, 338, 345, 350, 357, 363, 379], "frequencies_at_zone_boundary_cm-1": {"q = (0, 0, 1/2)": [34, 50, 57, 58, 60, 79, 84, 91, 92, 97, 101, 118, 127, 137, 145, 147, 179, 187, 225, 244, 265, 283, 290, 290, 299, 301, 303, 303, 307, 310, 314, 315, 316, 327, 328, 334, 338, 342, 343, 348, 370, 374], "q = (1/2, 0, 0)": [35, 45, 56, 71, 75, 81, 82, 93, 93, 102, 103, 111, 127, 133, 149, 157, 159, 187, 223, 232, 277, 285, 288, 288, 292, 298, 301, 308, 308, 310, 314, 318, 319, 323, 329, 336, 337, 339, 355, 356, 359, 381], "q = (0, 1/2, 0)": [41, 49, 49, 55, 59, 82, 85, 89, 92, 98, 102, 122, 126, 131, 137, 163, 166, 203, 233, 242, 242, 279, 285, 288, 289, 298, 301, 307, 312, 312, 315, 318, 320, 326, 327, 334, 334, 348, 353, 356, 367, 370], "q = (1/2, 1/2, 0)": [42, 65, 67, 68, 81, 81, 81, 88, 97, 100, 109, 122, 127, 133, 133, 147, 156, 174, 233, 237, 262, 286, 292, 294, 295, 295, 302, 306, 306, 309, 310, 320, 322, 326, 329, 334, 339, 342, 348, 359, 361, 373], "q = (1/2, 0, 1/2)": [47, 51, 53, 58, 73, 77, 84, 92, 92, 96, 104, 104, 105, 138, 148, 169, 173, 200, 225, 234, 260, 274, 279, 287, 291, 292, 300, 306, 310, 313, 317, 317, 318, 326, 330, 338, 345, 346, 346, 352, 374, 374], "q = (1/2, 1/2, 1/2)": [47, 50, 50, 59, 70, 83, 86, 92, 93, 102, 105, 120, 124, 133, 135, 150, 166, 197, 233, 241, 255, 265, 280, 294, 294, 297, 300, 308, 310, 312, 313, 323, 326, 326, 331, 335, 337, 342, 346, 355, 367, 374], "q = (0, 1/2, 1/2)": [50, 51, 58, 67, 73, 77, 79, 97, 97, 106, 110, 114, 118, 122, 137, 148, 159, 192, 234, 246, 255, 288, 292, 296, 298, 298, 303, 304, 308, 312, 312, 318, 318, 322, 324, 337, 337, 339, 343, 350, 365, 371]}, "dispersion_cm-1": {"(ζ, 0, 0)": {"ζ = 0": [0, 0, 0, 60, 61, 78, 83, 86, 95, 97, 115, 121, 125, 138, 155, 157, 178, 204, 216, 241, 260, 274, 277, 285, 292, 294, 301, 306, 307, 311, 317, 318, 319, 324, 331, 337, 338, 345, 350, 357, 363, 379], "ζ = 1/4*": [27, 28, 53, 58, 72, 77, 82, 85, 94, 101, 110, 113, 124, 141, 145, 158, 174, 193, 225, 234, 267, 279, 282, 285, 295, 297, 302, 305, 305, 311, 314, 317, 319, 330, 331, 333, 335, 343, 351, 356, 362, 380], "ζ = 1/2": [35, 45, 56, 71, 75, 81, 82, 93, 93, 102, 103, 111, 127, 133, 149, 157, 159, 187, 223, 232, 277, 285, 288, 288, 292, 298, 301, 308, 308, 310, 314, 318, 319, 323, 329, 336, 337, 339, 355, 356, 359, 381]}, "(0, ζ, 0)": {"ζ = 0": [0, 0, 0, 60, 61, 78, 83, 86, 95, 97, 115, 121, 125, 138, 155, 157, 178, 204, 216, 241, 260, 274, 277, 285, 292, 294, 301, 306, 307, 311, 317, 318, 319, 324, 331, 337, 338, 345, 350, 357, 363, 379], "ζ = 1/4*": [20, 26, 51, 58, 60, 72, 87, 91, 91, 95, 113, 113, 122, 138, 154, 160, 169, 203, 222, 242, 254, 276, 281, 287, 290, 295, 304, 307, 309, 312, 314, 318, 323, 324, 328, 334, 336, 349, 349, 356, 365, 376], "ζ = 1/2": [41, 49, 49, 55, 59, 82, 85, 89, 92, 98, 102, 122, 126, 131, 137, 163, 166, 203, 233, 242, 242, 279, 285, 288, 289, 298, 301, 307, 312, 312, 315, 318, 320, 326, 327, 334, 334, 348, 353, 356, 367, 370]}, "(0, 0, ζ)": {"ζ = 0": [0, 0, 0, 60, 61, 78, 83, 86, 95, 97, 115, 121, 125, 138, 155, 157, 178, 204, 216, 241, 260, 274, 277, 285, 292, 294, 301, 306, 307, 311, 317, 318, 319, 324, 331, 337, 338, 345, 350, 357, 363, 379], "ζ = 1/4*": [21, 26, 53, 60, 64, 74, 81, 83, 92, 101, 101, 126, 132, 132, 151, 153, 179, 194, 221, 243, 263, 280, 282, 286, 297, 298, 300, 305, 309, 310, 313, 317, 322, 323, 328, 334, 338, 346, 348, 352, 366, 377], "ζ = 1/2": [34, 50, 57, 58, 60, 79, 84, 91, 92, 97, 101, 118, 127, 137, 145, 147, 179, 187, 225, 244, 265, 283, 290, 290, 299, 301, 303, 303, 307, 310, 314, 315, 316, 327, 328, 334, 338, 342, 343, 348, 370, 374]}}, "density_of_states": {"bin_width_cm-1": 20, "percent_of_modes": [0, 1, 6, 7, 10, 5, 5, 4, 3, 2, 0, 4, 2, 3, 10, 16, 11, 7, 5, 0]}, "mean_frequency_cm-1": 222, "mean_frequency_by_element_cm-1": {"Ag": 83, "Pd": 190, "Pt": 140, "S": 291}, "debye_temperature_of_the_mean_frequency_K": 426, "widest_gap_cm-1": 12, "branch_groups": [{"branches": 18, "range_cm-1": [0, 204], "kinetic_energy_percent": {"Pt": 42, "Ag": 32, "S": 13, "Pd": 12}}, {"branches": 24, "range_cm-1": [216, 381], "kinetic_energy_percent": {"S": 90}}], "zero_point_energy_meV_per_atom": 41.3, "vibrational_free_energy_meV_per_atom": {"50 K": 41, "100 K": 37, "200 K": 21, "298 K": -4, "600 K": -124, "1000 K": -340}, "vibrational_entropy_J_per_K_mol_atoms": {"50 K": 3.4, "100 K": 9.5, "200 K": 20.7, "298 K": 29.1, "600 K": 45.5, "1000 K": 58.1}, "isochoric_heat_capacity_J_per_K_mol_atoms": {"50 K": 5.9, "100 K": 12.2, "200 K": 19.7, "298 K": 22.3, "600 K": 24.2, "1000 K": 24.7}, "isochoric_specific_heat_at_298_K_J_per_g_K": 0.268, "mean_on_site_force_constant_N_per_m": {"Ag": 56, "Pd": 270, "Pt": 299, "S": 170}, "rms_displacement_along_one_axis_at_298_K_Å": {"Ag": 0.124, "Pd": 0.074, "Pt": 0.074, "S": 0.085}, "rms_displacement_along_one_axis_at_0_K_Å": {"Ag": 0.047, "Pd": 0.033, "Pt": 0.029, "S": 0.047}, "rms_displacement_by_axis_at_298_K_Å": {"Ag": {"a": 0.125, "b": 0.112, "c": 0.117}, "Pd": {"a": 0.072, "b": 0.074, "c": 0.077}, "Pt": {"a": 0.078, "b": 0.07, "c": 0.073}, "S": {"a": 0.089, "b": 0.081, "c": 0.088}}}, "structure": {"cell": {"a": 6.282, "b": 7.164, "c": 6.8, "beta": 117.36}, "sites": [["Ag", "2m", 0.2218, 0, 0.4051], ["Pd", "1b", 0, 0.5, 0], ["Pt", "1h", 0.5, 0.5, 0.5], ["Pt", "2j", 0.5, 0.2548, 0], ["S", "2m", 0.2536, 0, 0.7861], ["S", "2n", 0.2315, 0.5, 0.7943], ["S", "4o", 0.3005, 0.2793, 0.2251]], "relaxed_in": "r²SCAN", "starting_structure": "a calculated one, made by putting other elements into a structure from the Materials Project or the Crystallography Open Database and relaxing it with the learned potential PET-OMat"}, "ground_state": {"method": "r²SCAN", "program": "dft", "energy_above_hull_meV_per_atom": 19, "magnetic_order": "none"}, "notes_on_the_results": {"notes": ["With so small a gap the electrons are smeared by 0.15 eV, as a metal's are, which can put some of them across it.", "The band gap in r²SCAN is too small for Born charges, so the LO–TO splitting is left out near Γ, and the top of each band of modes may be too low. So may the highest frequency, and any gap between the bands may be too wide or not be real.", "The zone's boundary is listed only where a wave doubles the cell. The softest mode there has 51% of its kinetic energy on Pt, 27% on S and 14% on Pd, and moves the atoms mostly along a."]}, "run_times": {"this_property": ["r²SCAN single point, 118 runs: from 11 s (14 atoms, 160 k-points) to 1.8 min (28 atoms, 80 k-points) on 16 vCPUs, summing to 1.8 h.", "phonopy, phonon spectrum and thermal properties from given force constants (14 atoms): 1 s on 4 vCPUs (AMD EPYC).", "phonopy, phonon density of states from given force constants (14 atoms): 1 s on 4 vCPUs (Intel Xeon).", "phonopy, phonon dispersion from given force constants (14 atoms): 1 s on 4 vCPUs (AMD EPYC).", "Together these used 28 vCPU-hours."]}}